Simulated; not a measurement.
{"film": "amorphous In–Zn oxide (In:Zn = 1:5)", "defect": "one added F", "series": "Added F atoms in amorphous In–Zn oxide (In:Zn = 1:5), from site to site", "method": "Plane-wave PAW DFT in our DFT code, at the one k-point (¼, ¼, ¼) and at the film's own fixed lattice. r²SCAN found the structures, with the middle of a smooth cutoff at 330 eV in the searches and then at 540 eV. HSE06, DD-PBE0 and HISS are single points at those structures, at 510 eV. DD-PBE0 has 1/ε∞ = 0.253 of exact exchange, by the film's calculated ε∞, and HISS is a double range-separated hybrid. An even number of electrons was relaxed without spin, and then tested for a lower magnetic state in r²SCAN, but not in the hybrids. \"HSE06, relaxed\" is no single point, but has each structure converged again in HSE06. At each charge DFT relaxed starting structures about the site. Where a first round of those gave a form of the wanted sort, with an even number of electrons, a learned potential proposed more. The lowest form of that sort was taken, which needn't be the lowest in the cell. Where hops were searched, it then settled, step by step, into any lower minimum that it reaches with its charge kept, either over less than 0.2 eV or, if that minimum is no hop away, by a way no higher than its lowest hop. The film wasn't annealed about it. Only the ion F⁻ was searched, between the film's atoms or in the place of an O that it pushes out. The first starts lay within about 3.5 Å of the chosen O, and were followed wherever they relaxed to. A formation energy has the Fermi level at the same method's conduction edge, counts F from ½F₂ at rest, and has Kumagai and Oba's correction for a charge's images. The edges are from a 2×2×2 mesh through Γ. Electrons that spread over more than a quarter of the atoms are the band's, and give no value. Atoms' charges and spins, lengths and harmonic wavenumbers are r²SCAN's, the last with all but the defect's own atoms held. A free energy adds the ideal gases, those atoms' modes and an O₂'s spin states, less the chosen O's three modes for each O of the film that those atoms include or replace, and no other change in the film's vibrations or edges. To see whether the glass itself had relaxed, each of r²SCAN's forms was undone and relaxed, which can miss a gain. A form one hop away wasn't, and may include one. It's the end of a hop that was recorded, and others may end lower. In, Ga and Zn count as bonded to O, F or N within 2.65, 2.35 and 2.5 Å, and to Cl within 0.35 more. Two anions are bonded within 2.1 Å, or 2.3 with Cl. A metal's count of O leaves out an added O₂. Its bond to O is broken or made if it passes that length by 0.15 Å on both sides. Coordinates are in Å from the middle of the defect's anions, or from the O that has most of a lone hole, as are a form's distances to the chosen site and to other forms. The film's change leaves out any atom that is added or taken out, with its bonds.", "film's_making": "The film is modelled by 6 cubic, periodic and stoichiometric cells of 150 atoms, with no surface and no hydrogen of their own. A learned potential cooled each from a melt, at 30 K/ps from 1,900 to 700 K, at no pressure. Most compositions were cooled more slowly, but those like this one then tend to crystallise. 2 more of this film's cells were dropped for beginning to crystallise. r²SCAN relaxed the cells to zero pressure, though a cube keeps a shear stress of about 1 GPa, and aged them: it put a vacancy (neutral, and +2) or a proton at each O, or a hydride beside each metal atom, relaxed, undid that and relaxed again, and kept any form that was over 0.04 eV lower with no O–O or metal–metal bond. A wider search can still find lower ones. A sputtered or ALD film isn't made so, and its structure may differ.", "known_errors": "At 30 sites of ten such defects in three compositions, r²SCAN's search was repeated with up to twice the starts and other random shakes. Of their 55 forms, 51 kept their energy within 0.05 eV. The other four differed by 0.3 to 0.5 eV (20 to 35% of r²SCAN's mean gap), two each way, so a search can miss a lower form. In cells four times as large, relaxed again in r²SCAN at the lower cutoff and with no new search, 55 formation energies moved by 0.13 eV, and 39 levels by 0.12 (root mean squares; both about 9% of that gap). Those of charged added O, of two holes and of two trapped electrons moved by up to 0.5. At the same structures, 16 r²SCAN levels differed in VASP by 0.04 eV, and 47 formation energies by 0.08 (root mean squares; 3 and 6% of that gap).", "lab_check": "No energy or level of this defect in an amorphous film was compared with a measurement, so those and their trends with composition are unchecked. In crystals, the enthalpies of making ZnF₂ and GaF₃ from their metals' oxides and F₂, with O₂ given off, were compared with measured ones, at 298 K and with r²SCAN's harmonic modes. HSE06's were 2.5% off (0.05 eV for each F; a root mean square), within our bar of 0.2 eV, r²SCAN's and DD-PBE0's 3%, and HISS's 6%. HSE06's gap of amorphous InGaZnO₄ is 21% under measured ones, and DD-PBE0's and HISS's are 8 to 9% over.", "cell": {"atoms": "In12 Zn60 O78", "side_Å": 12.18, "film's_density_g/cm³": 5.92}, "site": "cell 5, site 147, an O that was chosen at random, apart from its cell's others", "cell's_gap_eV": {"r²SCAN": 1.04, "HSE06": 2.18, "DD-PBE0": 2.9, "HISS": 3.08, "HSE06, relaxed": 2.22}, "calculated_static_permittivity_in_the_correction": 12.1, "charges": [{"charge": "−1", "starting_structures": "45", "it_is": "a fluoride ion", "its_anions": [{"atom": "F", "its_metals_(and_how_many_O_each_has)": "In at 2.13 Å (5 O), In at 2.38 Å (5 O)", "Bader_charge_e": -0.81}], "from_the_chosen_site_Å": 2.97, "film's_change": {"furthest_move": "O by 1.30 Å", "move_over_0.5_Å": "2 O and 2 Zn", "bonds_broken": "1 In–O and 3 Zn–O", "bonds_made": "4 Zn–O"}, "atoms_within_3.5_Å_xyz": "F 0.00 0.00 0.00; In -1.43 1.52 -0.44; In 1.73 0.84 -1.40; O -2.00 -0.19 -1.69; In -0.49 -1.60 -2.06; Zn -0.18 -2.19 1.51; O 1.93 1.79 0.44; O 0.22 -2.66 -0.44; O 0.06 2.21 -1.80; O 1.23 -1.17 2.38; Zn -2.77 -1.17 -0.12; O 2.94 -0.68 -0.20; O 1.21 -0.68 -2.78; Zn 2.68 0.19 1.58; Zn 0.81 2.53 1.81; O -1.17 2.60 1.58; O -3.10 0.56 0.89; O -2.14 -2.08 1.48; Zn 2.20 -2.56 -0.22", "its_own_atoms'_wavenumbers_cm⁻¹": [377, 255, 172], "formation_energy_eV": {"r²SCAN": -3.31, "HSE06": -3.26, "DD-PBE0": -3.6, "HISS": -4.03, "HSE06, relaxed": -3.28}, "of_which_the_images'_correction_in_r²SCAN_eV": 0.1, "to_add_for_a_free_energy_eV": {"against": "1 bar of F₂", "100 °C": 0.32}}], "note_on_the_runs": "A run of rough relaxations has up to four, with the time of all and the steps of the longest.", "run_times": ["rough r²SCAN relaxations of a search, in our DFT code, 13 runs (150 to 151 atoms): 82 to 1,280 s each on 4 vCPUs (AMD EPYC, Intel Xeon).", "relaxations with a learned potential, and not DFT (151 atoms): 6 s on one shared H100.", "r²SCAN relaxation and single point, in our DFT code, 2 runs (150 to 151 atoms): 143 to 397 s each on 8 vCPUs (AMD EPYC, Intel Xeon).", "single points in HSE06, DD-PBE0, HISS, with the search for lower states, in our DFT code (151 atoms): 38 s on one H100.", "HSE06 relaxation and single point, in our DFT code (151 atoms): 19 s on one H100.", "r²SCAN force constants by finite differences, in our DFT code, 2 runs (150 to 151 atoms): 129 to 183 s each on 8 vCPUs (AMD EPYC).", "the molecule F₂ in each method, with its modes, in our DFT code (2 atoms): 143 s on 8 vCPUs (AMD EPYC).", "rough r²SCAN relaxations of a search, in our DFT code (150 atoms): 45 s on 8 vCPUs (AMD EPYC).", "single points in HSE06, DD-PBE0, HISS, with the search for lower states, in our DFT code (150 atoms): 31 s on one H200.", "HSE06 relaxation and single point, in our DFT code (150 atoms): 16 s on one H200.", "single points in r²SCAN, HSE06, DD-PBE0, HISS, with the search for lower states, in our DFT code (150 atoms): 86 s on one H200.", "single points in HSE06, with the search for lower states, in our DFT code (150 atoms): 28 s on one H200."]}